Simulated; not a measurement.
{"material": "amorphous As₂₈Sb₈Te₄₀Se₂₄", "nominal_atomic_percent": {"As": 28.0, "Sb": 8.0, "Se": 24.0, "Te": 40.0}, "how_its_cells_were_made": "A learned potential (a NEP) cooled 6 melts of about 100 atoms (starting temperature 1200 K) at 0.7 K/ps, under 0.3 GPa, and another, PET-MAD, annealed them. VASP, in r²SCAN+rVV10 without spin, then relaxed each glass's atoms and volume at 0 K. The melts were cooled under a load, which was chosen to bring six trial glasses near their measured densities. So fast a quench leaves more disorder than a real glass has, and the composition may really crystallise or unmix.", "cell": "Number 3 of 6. One cell's values scatter about the glass's.", "atoms_in_the_cell": {"As": 28, "Sb": 8, "Se": 24, "Te": 40}, "structure": {"method": "A learned potential's quench, last relaxed in r²SCAN+rVV10 by our DFT code.", "cubic_cell_side_angstrom": 14.702, "positions_angstrom": {"As": [[14.43, 7.23, 5.97], [10.86, 4.32, 5.86], [12.92, 3.37, 3.1], [5.05, 6.53, 14.26], [1.32, 11.92, 6.4], [8.49, 3.43, 5.67], [1.99, 10.42, 8.9], [2.45, 8.08, 8.35], [3.76, 13.81, 1.93], [6.64, 12.5, 13.9], [7.99, 9.38, 5.24], [0.38, 4.53, 3.9], [8.65, 2.55, 14.01], [13.42, 8.5, 9.76], [14.04, 1.81, 14.56], [11.41, 11.84, 5.7], [5.65, 10.28, 2.52], [11.71, 4.57, 0.18], [11.49, 10.83, 0.25], [1.64, 0.88, 14.61], [13.09, 8.25, 13.78], [3.57, 12.86, 6.9], [4.63, 0.8, 12.58], [5.61, 5.07, 10.49], [2.8, 0.51, 5.23], [8.38, 14.38, 1.41], [7.97, 14.19, 8.6], [8.46, 13.23, 12.34]], "Sb": [[2.95, 1.81, 8.9], [2.27, 3.83, 12.14], [14.27, 14.01, 6.73], [11.49, 13.62, 11.67], [8.53, 8.86, 13.99], [7.05, 14.65, 4.88], [9.06, 6.91, 7.99], [10.17, 11.2, 8.88]], "Se": [[4.9, 12.43, 3.54], [7.55, 9.08, 7.57], [3.29, 5.03, 9.89], [2.17, 0.56, 12.27], [7.2, 12.78, 6.8], [0.69, 1.55, 5.46], [8.98, 1.15, 6.16], [8.83, 13.29, 3.48], [7.78, 0.79, 12.14], [5.16, 1.43, 10.28], [12.0, 2.35, 5.06], [13.96, 6.66, 3.65], [5.63, 9.36, 4.72], [1.25, 3.28, 0.23], [10.42, 13.79, 8.63], [0.44, 6.91, 9.06], [12.77, 13.46, 4.61], [13.76, 1.27, 2.25], [6.38, 10.22, 13.12], [3.74, 1.23, 3.13], [2.32, 13.95, 8.69], [5.37, 5.95, 6.76], [4.75, 13.09, 12.5], [4.23, 10.85, 8.12]], "Te": [[9.5, 3.87, 1.64], [3.48, 8.9, 1.7], [11.22, 7.1, 0.65], [3.32, 11.02, 14.6], [10.54, 1.27, 0.8], [0.71, 11.91, 14.64], [1.63, 10.83, 4.06], [2.25, 8.13, 5.7], [7.16, 7.12, 1.08], [8.68, 7.27, 10.83], [9.13, 10.73, 1.35], [14.27, 3.61, 11.31], [11.1, 10.81, 11.53], [11.7, 8.07, 7.73], [9.32, 2.65, 9.52], [5.94, 7.65, 10.77], [4.26, 4.57, 1.16], [6.92, 1.69, 2.0], [0.1, 10.39, 12.08], [7.38, 4.1, 8.03], [1.93, 6.6, 12.56], [4.46, 2.1, 6.54], [5.94, 4.33, 13.0], [14.18, 13.62, 10.82], [7.41, 12.1, 10.17], [0.25, 4.7, 6.51], [12.97, 11.43, 7.79], [8.75, 6.93, 4.51], [13.23, 10.4, 2.22], [6.06, 5.65, 4.43], [0.51, 7.01, 0.17], [12.34, 6.93, 11.6], [10.54, 3.89, 12.61], [3.25, 5.75, 3.48], [11.26, 4.34, 8.48], [13.86, 1.43, 9.63], [2.74, 10.06, 11.41], [11.69, 9.56, 4.3], [12.13, 13.38, 14.54], [1.24, 13.26, 2.7]]}}, "density": {"method": "The volume that VASP's r²SCAN+rVV10 gave after the learned potential's quench.", "known_error": "It was about 4% under the measured density in 32 chalcogenide glasses and films.", "g_per_cm3": 5.26}, "thermal_conductivity": {"method": "Calculated by the harmonic theory of Allen and Feldman, in r²SCAN+rVV10 without spin, by our plane-wave PAW DFT code. That relaxed the cell's atoms again at its volume, to 0.003 eV/Å, and found its force constants by perturbation theory, at 300 eV and Γ. They were interpolated to 4×4×4 wavevectors. The long-ranged forces of the Born charges are left out in this cell, where the filled and empty levels at that k-point, which may be a defect's, lie within 0.5 eV, and the levels there are smeared by 0.05 eV. A mode's diffusivity sums its couplings to the others by the heat flux, and we gave that sum's delta function a Gaussian's standard deviation of 0.3 meV, which is four spacings of the lower half of the modes. The modes have Bose–Einstein statistics, and the structure is frozen at every temperature. Anharmonicity, the long free paths of sound waves, any electrons' heat and a film's interfaces are left out.", "known_error": "It usually reads low, and it failed its check on changes. For about 35 chalcogenide glasses and films at room temperature, it gave a median of about 0.75 of the measured value, and 0.6 to 1.15 for eight in ten. Most bulk selenides read about 0.7, as did Ge₂Sb₂Te₅, the best-measured film, while one laboratory's films and two Te-rich glasses mostly read high. It followed the changes among bulk Ge–Ga–Se glasses, but among like tellurides it did worse than assuming none. Other temperatures are unchecked, and many such glasses soften or crystallise below 600 K.", "at_300_k_w_per_m_k": 0.137, "along_x_y_and_z_at_300_k_w_per_m_k": [0.132, 0.13, 0.15], "by_temperature_w_per_m_k": {"100 K": 0.129, "150 K": 0.134, "200 K": 0.136, "250 K": 0.137, "300 K": 0.137, "400 K": 0.138, "500 K": 0.138, "600 K": 0.138}}, "run_times": ["r²SCAN+rVV10 relaxation, perturbation theory and Allen–Feldman sums in our DFT code (100 atoms): 989 s on 16 vCPUs (AMD EPYC)."]}